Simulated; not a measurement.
{"reaction": "[Cr(H₂O)₆]³⁺ + C₄H₄O₆²⁻ ⇌ [Cr(C₄H₄O₆)(H₂O)₄]⁺ + 2 H₂O", "what": "Binding of C₄H₄O₆²⁻, to give Cr(III) with 1 × L-tartrate, at a net charge of +1", "ligand": {"name": "L-tartrate", "as_a_neutral_molecule": "C₄H₆O₆", "SMILES_without_its_movable_protons,_and_with_its_donors_numbered": "[O-:2]C(=[O:3])[C@H]([O-:1])[C@@H]([O-:6])C([O-:4])=[O:5]"}, "about": "An equilibrium in water at 25 °C and infinite dilution, of the sort that decides what wet etches, cleans and polishes dissolve and keep in solution. A complex here has one central atom, and is given in its lowest form found, with whatever number of bound waters that has. Ions and ligands are crossed to fill series, so many of these species would really precipitate, polymerise or react further, or form too slowly to be seen, and none of that is considered.", "series": ["Binding of C₄H₄O₆²⁻, to give M(III) with 1 × L-tartrate, at a net charge of +1", "Binding of L, with a charge of −2, to give Cr(III) with 1 × L, at a net charge of +1", "Binding of C₄H₄O₆²⁻, to give Cr(III) with n × L-tartrate, at a net charge of +3 − 2n"], "method": {"solvent": "There are two models of the water, both inside a continuum. The fuller one gives each solute 12 explicit outer waters, beyond any that are bound to its centre. The other has no outer waters. The continuum has no hydrogen bonds, and hydrates small or highly charged ions too weakly, so without outer waters a reaction that neutralises charge is often too favourable by many powers of ten.", "structures": "The learned potential OrbMol-v2, with a cheap continuum and corrections from DFT, searched the number of bound waters, the donors, the protons' places, the shape and the conformation. The lowest forms were then relaxed in B3LYP-D4 by PySCF, in C-PCM water with SMD's radii, with def2-SVP on H to F, def2-TZVP on heavier atoms (less the main groups' f functions), and diffuse functions on N, chalcogens and halogens. They were ranked by their free energy in ωB97M-V, the main method, less 8 kJ/mol for each bound water, which is our estimate of its gain from outer waters. The lowest was given outer waters, as were any close second and any likely form with one or two more bound waters, which may last only among outer ones. The lowest of those was then taken, by that method and the potential's vibrations, or by DFT's own where those were in doubt. It's used in every method. The model with no outer waters uses the form from which that cluster was begun, which needn't be its own lowest. Except under its clusters, a species is described below as it is with no outer waters.", "outer_waters": "The learned potential searched about 250 arrangements of the outer waters on that form, and B3LYP-D4 relaxed the whole of the likeliest cluster in which the solute keeps its protons and ligands. Its vibrations are from one-sided differences of DFT's forces, less the potential's estimate of their anharmonic error. A solute X has the chemical potential of X(H₂O)₁₂, less that of (H₂O)₁₂ at a twelfth of the liquid's concentration. One minimum so stands for the liquid's many arrangements. Bound waters may come off as it relaxes, which leaves more than 12 outer ones, and those further ones are subtracted at water's own chemical potential. The solute's conformation isn't searched again among the waters, so it may keep an inner hydrogen bond that they would really open. A free ligand, or an ion with only water's ligands, usually has the mean of two or three independent searches. Any CCSD(T) value with outer waters is ωB97M-V's, plus what CCSD(T) changes in the reaction without them, in which each proton is for this counted as H₃O⁺ less H₂O. There is none if a species has another form among the waters.", "free_energies": "All methods share the terms for nuclear motion: a rigid rotor with B3LYP-D4's unscaled harmonic vibrations, from differences of its forces, with Grimme's free-rotor entropy for modes under about 100 cm⁻¹. Small imaginary wavenumbers, which waters' nearly free turns often give, count as real. The terms include the spin's multiplicity and the symmetry number, which for a complex and its clusters is that of its donors on the nearest ideal polyhedron, halved if it's chiral and its ligand isn't. A linear complex has the whole molecule's, if that is larger. Other forms, conformers and orbital degeneracy aren't counted. Solutes are at 1 mol/L, and water is the pure liquid.", "energies": "Final energies are single points by PySCF, in the def2-TZVPD basis with density fitting, in SMD's continuum of water at 25 °C, with SMD18's radii for Br and I and at least 2 Å for each metal. Elements past Kr have def2's scalar-relativistic core potentials, and there is no other relativity, no spin–orbit coupling and no counterpoise correction. The second continuum is C-PCM, with 1.2 times the van der Waals radii (1.32 Å for H, and at least 2.4 Å for metals) and no surface tensions. The values in a vacuum are on the same structures. There most ions with two or more negative charges don't bind their last electrons, which only the basis holds in. Open shells are unrestricted. Several fillings of the centre's open shell were tried where its levels lie close.", "water": "With outer waters, a water molecule's chemical potential is the step from (H₂O)₁₂ to (H₂O)₁₃, by the means of about 16 searches of each. Without them, it's that of one molecule in the continuum, at 55.34 mol/L.", "properties": "Charges, spins and Wiberg's bond orders are of ωB97M-V's orbitals in SMD, in intrinsic atomic orbitals that are built on the free atoms' Hartree–Fock orbitals. The frontier levels are that calculation's too, where the lowest empty one is often a diffuse state, and the dipole is about the centre of mass.", "tests": "Of 464 species that were searched again with twice the starts, 13 came out over 14 kJ/mol lower with outer waters, which is 2.5 powers of ten in a constant, and 13 as much higher. The largest fall was 25 kJ/mol. Of 925 searches of outer waters on ions that had several, 1 ended over 25 kJ/mol above their middle one, or the lower of two. Such a stray is left out, but wouldn't be noticed in a complex with a ligand, which nearly always has only one. In 189 reactions with no outer waters, ωB97M-V/def2-QZVPPD was 2.9 kJ/mol from the main method on average (4.2% of their free energies' mean size). In 189 reactions with no outer waters, ωB97M-V by Psi4 was 0.9 kJ/mol from the main method on average (1.3% of their free energies' mean size).", "runs": "The runs below include those on rival forms, whose warnings needn't apply to the forms that are used."}, "results": [{"model": "with 12 outer waters", "equation": "[Cr(H₂O)₆]³⁺ + C₄H₄O₆²⁻ ⇌ [Cr(C₄H₄O₆)(H₂O)₄]⁺ + 2 H₂O", "known_error": "Against 553 binding constants that were measured, or follow from measured constants, ωB97M-V's values with 12 outer waters were 2.5 powers of ten off on average (50% of their mean size), with a mean error of +1.8. The other methods' average misses were: PBE0-D3(BJ) 3.3, r²SCAN-D4 2.9, CCSD(T) 2.5 (on 131). Between like-charged cases that differ only in the ion or the ligand, the 2741 changes were off by 67% of their measured mean size, and 92% of the 1754 of a power of ten or more had the right sign. Within one oxidation state, the 2708 changes were off by 67% of their measured mean size, and 92% of the 1736 of a power of ten or more had the right sign. The check of ωB97M-V, whose marks were 2 powers of ten, 50% and 85%, was missed. For the 80 with a ligand that we class, like this one, as binding by three or more donors, the mean error was +6.2, with a standard deviation of 4.0. For the 22 with this case's charges, the mean error was +1.6, with a standard deviation of 1.7. For the 16 with this ion, the mean error was +0.8, with a standard deviation of 3.0. For the 13 with this ligand, the mean error was +1.7, with a standard deviation of 2.1.", "scatter": "Independent searches of one solute's outer waters scatter by about 6 kJ/mol, which here is a standard deviation of about 1.3 in the value.", "log₁₀ K of binding": {"ωB97M-V": 8.6, "PBE0-D3(BJ)": 10.4, "r²SCAN-D4": 10.0}, "agreement": "The 3 methods agree in sign, and span 1.8, or 21% of ωB97M-V's value. They share the structures and the model of the water, whose errors aren't in that spread."}, {"model": "with no outer waters", "equation": "[Cr(H₂O)₆]³⁺ + C₄H₄O₆²⁻ ⇌ [Cr(C₄H₄O₆)(H₂O)₄]⁺ + 2 H₂O", "known_error": "Against 553 binding constants that were measured, or follow from measured constants, ωB97M-V's values with no outer waters were 9.3 powers of ten off on average (185% of their mean size), with a mean error of +9.3. The other methods' average misses were: PBE0-D3(BJ) 10.0, r²SCAN-D4 10.1, LC-ωPBE-D3(BJ) 10.4, CCSD(T) 9.1 (on 188). Between like-charged cases that differ only in the ion or the ligand, the 2741 changes were off by 121% of their measured mean size, and 93% of the 1754 of a power of ten or more had the right sign. Within one oxidation state, the 2708 changes were off by 120% of their measured mean size, and 93% of the 1736 of a power of ten or more had the right sign. The check of ωB97M-V, whose marks were 2 powers of ten, 50% and 85%, was missed. For the 80 with a ligand that we class, like this one, as binding by three or more donors, the mean error was +16.8, with a standard deviation of 9.9. For the 22 with this case's charges, the mean error was +14.4, with a standard deviation of 6.3. For the 16 with this ion, the mean error was +14.1, with a standard deviation of 9.2. For the 13 with this ligand, the mean error was +6.7, with a standard deviation of 3.4.", "log₁₀ K of binding": {"ωB97M-V": 22.1, "PBE0-D3(BJ)": 23.3, "r²SCAN-D4": 23.9, "LC-ωPBE-D3(BJ)": 22.7}, "agreement": "The 4 methods agree in sign, and span 1.8, or 8% of ωB97M-V's value. They share the structures and the model of the water, whose errors aren't in that spread.", "in_another_continuum": {"ωB97M-V in C-PCM": 36.3}}], "free_energy's_parts_kJ_per_mol": {"ωB97M-V energy in a vacuum": -2445.9, "ωB97M-V SMD solvation": 2330.3, "B3LYP-D4 nuclear motion, with spin and symmetry": -10.8, "total with no outer waters": -126.4, "ωB97M-V change to the model with outer waters": 77.4, "total with 12 outer waters": -48.9}, "species": [{"species": "[Cr(H₂O)₆]³⁺", "spin": "quartet", "spins_tried": ["quartet"], "ωB97M-V_⟨S²⟩": 3.763, "coordination_number": 6, "shape": "octahedral", "bonds_to_the_centre": [{"donor": "H₂O", "B3LYP-D4_lengths_Å": [1.988, 1.991, 1.991, 1.993, 1.995, 1.996], "ωB97M-V_bond_orders": [0.37, 0.37, 0.37, 0.37, 0.36, 0.36]}], "ωB97M-V_charges_e": {"Cr": 1.64, "H₂O, on average": 0.23}, "ωB97M-V_spin_on_the_centre": 2.94, "most_positive_proton": {"on": "O", "ωB97M-V_charge_e": 0.457, "B3LYP-D4_bond_length_Å": 0.974}, "ωB97M-V_levels_eV": {"highest filled": -12.449, "lowest empty": -0.584}, "ωB97M-V_dipole_D": 4.31, "ωB97M-V_SMD_solvation_energy_kJ_per_mol": -1988.0, "B3LYP-D4_zero_point_energy_kJ_per_mol": 400.4, "symmetry_number": 24, "searched": {"relaxations by the learned potential": 264, "constitutions ranked by DFT": 5, "forms that DFT began to relax": 3}, "its_clusters_with_outer_waters": [{"hydrogen_bonds_given_to_the_outer_waters": 12, "hydrogen_bonds_taken_from_them": 3, "ωB97M-V_charge_on_them_e": 1.01, "B3LYP-D4_bonds_to_the_centre_Å": {"H₂O": [1.98, 1.987, 1.99, 2.017, 2.017, 2.024]}, "ωB97M-V_chemical_potential_less_that_with_no_outer_waters_kJ_per_mol": -96.3}, {"hydrogen_bonds_given_to_the_outer_waters": 12, "hydrogen_bonds_taken_from_them": 2, "ωB97M-V_charge_on_them_e": 1.02, "B3LYP-D4_bonds_to_the_centre_Å": {"H₂O": [1.986, 1.995, 1.997, 2.0, 2.007, 2.009]}, "ωB97M-V_chemical_potential_less_that_with_no_outer_waters_kJ_per_mol": -104.4}, {"hydrogen_bonds_given_to_the_outer_waters": 12, "hydrogen_bonds_taken_from_them": 2, "ωB97M-V_charge_on_them_e": 1.03, "B3LYP-D4_bonds_to_the_centre_Å": {"H₂O": [1.986, 1.988, 1.999, 2.001, 2.006, 2.012]}, "ωB97M-V_chemical_potential_less_that_with_no_outer_waters_kJ_per_mol": -103.5}]}, {"species": "C₄H₄O₆²⁻", "spin": "singlet", "the_ligands'_movable_protons_are_on": {"alcohol O": 2}, "most_positive_proton": {"on": "O", "ωB97M-V_charge_e": 0.388, "B3LYP-D4_bond_length_Å": 0.979}, "ωB97M-V_most_negative_donor's_charge_e": -0.76, "ωB97M-V_levels_eV": {"highest filled": -9.441, "lowest empty": 1.04}, "ωB97M-V_dipole_D": 1.06, "ωB97M-V_SMD_solvation_energy_kJ_per_mol": -818.2, "B3LYP-D4_zero_point_energy_kJ_per_mol": 233.3, "symmetry_number": 2, "searched": {"relaxations by the learned potential": 220, "constitutions ranked by DFT": 2, "forms that DFT began to relax": 2}, "its_clusters_with_outer_waters": [{"hydrogen_bonds_given_to_the_outer_waters": 0, "hydrogen_bonds_taken_from_them": 10, "ωB97M-V_charge_on_them_e": -0.6, "ωB97M-V_chemical_potential_less_that_with_no_outer_waters_kJ_per_mol": -13.2}, {"hydrogen_bonds_given_to_the_outer_waters": 0, "hydrogen_bonds_taken_from_them": 9, "ωB97M-V_charge_on_them_e": -0.59, "ωB97M-V_chemical_potential_less_that_with_no_outer_waters_kJ_per_mol": -13.2}, {"hydrogen_bonds_given_to_the_outer_waters": 0, "hydrogen_bonds_taken_from_them": 9, "ωB97M-V_charge_on_them_e": -0.6, "ωB97M-V_chemical_potential_less_that_with_no_outer_waters_kJ_per_mol": -10.6}]}, {"species": "[Cr(C₄H₄O₆)(H₂O)₄]⁺", "spin": "quartet", "spins_tried": ["quartet"], "ωB97M-V_⟨S²⟩": 3.767, "coordination_number": 6, "shape": "octahedral", "opposite_each_other": ["H₂O and H₂O", "H₂O and alcohol O of C₄H₄O₆", "H₂O and carboxyl O of C₄H₄O₆"], "bonds_to_the_centre": [{"donor": "alcohol O of C₄H₄O₆", "B3LYP-D4_lengths_Å": [1.871], "ωB97M-V_bond_orders": [0.64]}, {"donor": "carboxyl O of C₄H₄O₆", "B3LYP-D4_lengths_Å": [1.938], "ωB97M-V_bond_orders": [0.46]}, {"donor": "H₂O", "B3LYP-D4_lengths_Å": [2.016, 2.039, 2.059, 2.073], "ωB97M-V_bond_orders": [0.35, 0.31, 0.28, 0.26]}], "ωB97M-V_charges_e": {"Cr": 1.53, "C₄H₄O₆": -1.19, "H₂O, on average": 0.17}, "ωB97M-V_spin_on_the_centre": 2.91, "the_ligands'_movable_protons_are_on": {"alcohol O": 1, "carboxyl O": 1}, "most_positive_proton": {"on": "O", "ωB97M-V_charge_e": 0.445, "B3LYP-D4_bond_length_Å": 0.972}, "ωB97M-V_levels_eV": {"highest filled": -9.922, "lowest empty": 0.412}, "ωB97M-V_dipole_D": 19.16, "ωB97M-V_SMD_solvation_energy_kJ_per_mol": -414.3, "B3LYP-D4_zero_point_energy_kJ_per_mol": 510.8, "symmetry_number": 1, "searched": {"relaxations by the learned potential": 528, "constitutions ranked by DFT": 64, "forms that DFT began to relax": 12}, "other_forms": [{"form": "[Cr(C₄H₄O₆)(H₂O)₄]⁺", "spin": "quartet", "shape": "octahedral", "donors": {"carboxyl O of C₄H₄O₆": 1, "alcohol O of C₄H₄O₆": 1, "H₂O": 4}, "the_ligands'_movable_protons_are_on": {"alcohol O": 1, "carboxyl O": 1}, "free_energy_above_it_with_no_outer_waters_kJ_per_mol": {"ωB97M-V": 0.1, "PBE0-D3(BJ)": 2.6, "r²SCAN-D4": 3.2, "LC-ωPBE-D3(BJ)": -0.4}}, {"form": "[Cr(C₄H₄O₆)(H₂O)₃]⁺", "spin": "quartet", "shape": "octahedral", "donors": {"carboxyl O of C₄H₄O₆": 2, "alcohol OH of C₄H₄O₆": 1, "H₂O": 3}, "the_ligands'_movable_protons_are_on": {"alcohol O, bound to the centre": 1, "alcohol O": 1}, "free_energy_above_it_with_no_outer_waters_kJ_per_mol": {"ωB97M-V": 2.8, "PBE0-D3(BJ)": 5.4, "r²SCAN-D4": 9.1, "LC-ωPBE-D3(BJ)": -0.9}}], "B3LYP-D4_harmonic_wavenumbers_cm⁻¹": "55 64 74 98 111 115 126 148 153 164 167 184 194 212 228 232 269 277 322 331 362 376 388 396 403 430 444 455 470 481 486 510 564 586 648 661 672 692 696 712 757 759 826 882 916 966 1054 1111 1174 1203 1264 1279 1305 1333 1359 1408 1434 1578 1580 1587 1589 1667 1741 3006 3049 3257 3369 3640 3724 3728 3730 3770 3801 3801 3805", "B3LYP-D4_atoms_Å": "Cr 0.000 0.000 0.000; O -1.691 -0.546 0.775; C -2.336 -1.653 0.630; O -3.394 -1.910 1.210; C -1.749 -2.695 -0.330; O -2.401 -3.942 -0.169; C -0.218 -2.879 -0.158; O 0.483 -1.738 -0.496; C 0.135 -3.410 1.243; O -0.495 -4.508 1.626; O 0.967 -2.891 1.974; H -1.897 -2.309 -1.353; H 0.063 -3.701 -0.845; O -0.494 1.955 0.485; O -0.876 0.324 -1.812; O 0.978 -0.223 1.748; O 1.748 0.773 -0.766; H -3.222 -3.766 0.332; H -1.236 -4.705 0.997; H -1.166 2.078 1.176; H 0.237 2.560 0.699; H -0.555 -0.229 -2.545; H -0.886 1.241 -2.137; H 0.556 0.164 2.534; H 1.095 -1.196 1.927; H 2.560 0.527 -0.290; H 1.919 0.585 -1.705", "its_clusters_with_outer_waters": [{"hydrogen_bonds_given_to_the_outer_waters": 7, "hydrogen_bonds_taken_from_them": 4, "ωB97M-V_charge_on_them_e": 0.42, "B3LYP-D4_bonds_to_the_centre_Å": {"alcohol O of C₄H₄O₆": [1.918], "carboxyl O of C₄H₄O₆": [1.961], "H₂O": [2.001, 2.016, 2.019, 2.053]}, "ωB97M-V_chemical_potential_less_that_with_no_outer_waters_kJ_per_mol": -54.4}], "the_first_cluster's_B3LYP-D4_atoms_Å": "Cr 0.000 0.000 0.000; O -1.939 -0.187 0.223; C -2.727 -1.108 -0.183; O -3.945 -1.122 0.057; C -2.121 -2.260 -0.986; O -3.052 -3.317 -1.135; C -0.821 -2.796 -0.320; O 0.206 -1.873 -0.356; C -1.119 -3.317 1.097; O -2.079 -4.224 1.191; O -0.527 -2.948 2.100; H -1.822 -1.862 -1.971; H -0.538 -3.694 -0.903; O -0.301 1.978 0.458; O -0.254 0.394 -1.961; O 0.389 -0.419 1.918; O 1.983 0.315 -0.212; H -3.931 -2.954 -0.912; H -2.564 -4.288 0.329; H -1.018 2.155 1.128; H 0.494 2.536 0.694; H 0.501 0.134 -2.570; H -0.506 1.331 -2.167; H 0.003 0.138 2.652; H 0.146 -1.360 2.096; H 2.431 0.583 0.639; H 2.186 1.050 -0.855; O 3.169 1.293 1.981; H 4.153 1.252 2.046; H 2.811 1.158 2.894; O -2.423 -1.178 3.979; H -3.067 -0.712 3.397; H -1.961 -1.805 3.398; O -2.238 2.382 2.274; H -2.632 3.262 2.374; H -2.990 1.737 2.261; O 2.083 1.102 4.490; H 1.107 1.030 4.383; H 2.339 0.309 4.985; O -0.645 0.917 3.971; H -1.182 1.593 3.498; H -1.277 0.175 4.143; O 1.729 -0.395 -3.520; H 2.001 -1.207 -3.016; H 2.472 0.221 -3.432; O 2.159 -2.604 -2.008; H 2.996 -2.609 -1.521; H 1.467 -2.346 -1.337; O -1.066 2.960 -2.059; H -0.844 2.902 -1.106; H -0.482 3.647 -2.417; O 2.454 2.505 -1.695; H 1.683 2.657 -2.264; H 2.284 3.048 -0.893; O 1.911 3.391 0.878; H 2.472 2.737 1.374; H 1.917 4.214 1.389; O 5.914 1.180 2.143; H 6.282 0.399 1.699; H 6.343 1.932 1.704; O -4.108 0.380 2.365; H -5.015 0.538 2.668; H -4.186 -0.097 1.504"}], "run_times": ["a search by a learned potential (OrbMol-v2, with a cheap continuum), with single points by B3LYP-D4 in C-PCM water in PySCF, 2 runs (3 to 19 atoms): 18 to 192 s each on 8 vCPUs (AMD EPYC).", "relaxation of the likeliest forms by B3LYP-D4 in C-PCM water, in PySCF, 2 runs (14 to 19 atoms): 79 to 407 s each on 8 vCPUs (AMD EPYC).", "a search by a learned potential (OrbMol-v2, with a cheap continuum), with single points and forces by B3LYP-D4 in C-PCM water in PySCF (19 atoms): 285 s on 8 vCPUs (AMD EPYC).", "relaxation of the likeliest forms by B3LYP-D4 in C-PCM water, in PySCF (3 atoms): 17 s on 4 vCPUs (AMD EPYC).", "vibrations by B3LYP-D4 in C-PCM water, in PySCF (3 atoms): 5 s on 4 vCPUs (AMD EPYC).", "def2-TZVPD single points in PySCF, in four functionals in SMD water, and in ωB97M-V also in C-PCM and a vacuum, 5 runs (3 to 19 atoms): 11 to 579 s each on 4 vCPUs (AMD EPYC).", "vibrations by B3LYP-D4 in C-PCM water, in PySCF, 3 runs (14 to 24 atoms): 124 to 1,857 s each on 16 vCPUs (AMD EPYC, Intel Xeon).", "a search of outer waters by a learned potential (OrbMol-v2, with a cheap continuum), 8 runs (50 to 63 atoms): 605 to 1,339 s each on 32 vCPUs (AMD EPYC, Intel Xeon).", "relaxation with outer waters by B3LYP-D4 in C-PCM water, in PySCF, 6 runs (50 to 55 atoms): 909 to 1,339 s each on 16 vCPUs (AMD EPYC, Intel Xeon).", "vibrations with outer waters by B3LYP-D4 in C-PCM water, in PySCF, 21 runs (50 to 63 atoms): 1,319 to 3,588 s each on 32 vCPUs (AMD EPYC, Intel Xeon).", "def2-TZVPD single points in PySCF, in three functionals in SMD water, 6 runs (50 to 55 atoms): 1,059 to 2,023 s each on 16 vCPUs (AMD EPYC, Intel Xeon).", "a search by a learned potential (OrbMol-v2, with a cheap continuum), with single points by B3LYP-D4 in C-PCM water in PySCF (14 atoms): 129 s on 16 vCPUs (AMD EPYC).", "a search by a learned potential (OrbMol-v2, with a cheap continuum), with single points and forces by B3LYP-D4 in C-PCM water in PySCF, 2 runs (30 atoms): 1,267 to 1,321 s each on 16 vCPUs (AMD EPYC).", "relaxation of the likeliest forms by B3LYP-D4 in C-PCM water, in PySCF, 2 runs (27 to 30 atoms): 774 to 1,790 s each on 16 vCPUs (AMD EPYC, Intel Xeon).", "def2-TZVPD single points in PySCF, in four functionals in SMD water, and in ωB97M-V also in C-PCM and a vacuum, 7 runs (24 to 30 atoms): 766 to 1,960 s each on 8 vCPUs (AMD EPYC, Intel Xeon).", "vibrations by B3LYP-D4 in C-PCM water, in PySCF, 2 runs (27 atoms): 896 to 903 s each on 32 vCPUs (AMD EPYC).", "relaxation with outer waters by B3LYP-D4 in C-PCM water, in PySCF, 2 runs (63 atoms): 1,263 to 1,500 s each on 32 vCPUs (AMD EPYC).", "def2-TZVPD single points in PySCF, in three functionals in SMD water, 2 runs (63 atoms): 1,620 to 2,038 s each on 32 vCPUs (AMD EPYC)."]}